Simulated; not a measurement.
{"formula": "Sc4CoGa3", "space_group": "P4/mmm", "property": "Bader charges", "method": {"name": "r²SCAN, with Bader's analysis of the density", "program": "our DFT code", "known_error": "In our tests on over 100 crystals, our DFT code's and VASP's mean charges of an element differed by 0.01 e in the median, and by about 0.3 e at most, in perchlorates, where our DFT code's match a calculation with all the electrons."}, "notes": ["Sites are numbered by element in the order of the structure's list, and are given only where an element's atoms differ by 0.05 e or more.", "A Bader charge is not an oxidation state: in a salt it's usually smaller, and in an alloy it also counts how the atoms share the space.", "Our own script averages the atoms' charges, and gives any maximum of the density on a bond between two like atoms of a non-metal or metalloid to those atoms.", "Electrons between the atoms, as in an electride, count as an atom's unless the density has a maximum there.", "The remaining notes are on the crystal's structure and ground state.", "r²SCAN puts the magnetic metals Cr, Fe and Co too low in energy beside many of their compounds, so one that has been made can seem unstable, most of all where that element is among its competing phases.", "r²SCAN can give a metal moments that are too large, or that the real one lacks, and can choose the wrong order."], "caution": "The crystal's structure or ground state is in some doubt; see the notes after the results.", "structure": {"cell": {"a": 3.238, "c": 13.692}, "sites": [["Sc", "2g", 0, 0, 0.1105], ["Sc", "2g", 0, 0, 0.3687], ["Co", "1c", 0.5, 0.5, 0], ["Ga", "1d", 0.5, 0.5, 0.5], ["Ga", "2h", 0.5, 0.5, 0.2385]], "relaxed_in": "r²SCAN", "starting_structure": "a calculated one from the Alexandria database"}, "values": {"mean_charges_e": {"Sc": 1.41, "Co": -1.53, "Ga": -1.37}, "charges_of_unlike_sites_e": {"Sc1": 1.43, "Sc2": 1.38}, "mean_basin_volumes_Å3": {"Sc": 11.8, "Co": 21.5, "Ga": 25.0}}, "ground_state": {"method": "r²SCAN", "program": "our DFT code", "energy_above_hull_meV_per_atom": 19, "magnetic_order": "antiferromagnetic", "kind_of_order_is_decided_in_this_method": false}, "notes_on_the_results": {"notes": ["The remaining notes are on the crystal's structure and ground state.", "The magnetic order is undecided, since the lowest states are too close to rank with confidence."]}, "run_times": {"this_property": ["Our DFT code, r²SCAN single point with Bader charges (16 atoms, 338 k-points, spin-polarised): 44 s on 16 vCPUs (AMD EPYC)."]}}